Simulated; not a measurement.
{"formula": "Rb4AgPu3O12", "space_group": "Im-3m", "property": "refractive index and optical absorption", "method": {"name": "r²SCAN by independent particles, moved to HSE06's gap, without excitons, local fields, phonons or spin–orbit coupling", "program": "dft", "known_error": "We have no test on magnets, and in our tests on 54 other crystals with direct gaps over 1.2 eV, it missed the refractive index measured below the gap by 3% on average."}, "notes": ["Spin–orbit coupling, which is left out, splits a partly filled f shell, and may change the gap and this spectrum markedly.", "The onsets share the error of HSE06's gap. We have no test on such magnets, and in our tests on four magnetic dioxides of actinides HSE06 missed the measured gap by 0.3 eV on average.", "The remaining notes are on the crystal's structure and ground state.", "A partly filled 5f shell has several states in r²SCAN, and a calculation can end in one that is up to 0.1 eV per atom above the lowest, with another gap and another ranking of the magnetic orders.", "r²SCAN puts the filled 5f levels of plutonium too high and the empty ones too low, so the real gap may be much wider than r²SCAN's, as it was by 1.5 to 2 eV in our tests of three dioxides.", "r²SCAN can choose the wrong magnetic order, or give one to a crystal that really has none."], "caution": "Some of these results are doubtful; see the notes after them.", "values": {"refractive_index_at_long_wavelengths": 2.21, "electronic_permittivity": 4.89, "refractive_index_at_589_nm": 2.42, "abbe_number": null, "onset_of_direct_absorption_at_1_per_μm_eV": 2.36, "onset_above_band_gap_eV": 0.23, "onset_of_direct_absorption_at_10_per_μm_eV": 2.42, "direct_absorption_at_589_nm_per_μm": 0, "efficiency_of_an_ideal_solar_cell_0.5_μm_thick_by_direct_absorption_percent": 14.1}, "structure": {"cell": {"a": 8.637}, "sites": [["Rb", "8c", 0.25, 0.25, 0.25], ["Ag", "2a", 0, 0, 0], ["Pu", "6b", 0, 0.5, 0.5], ["O", "12d", 0.25, 0, 0.5], ["O", "12e", 0.2847, 0, 0]], "relaxed_in": "r²SCAN", "starting_structure": "a calculated one from the Alexandria database"}, "ground_state": {"method": "r²SCAN", "program": "dft", "energy_above_hull_meV_per_atom": 0, "magnetic_order": "antiferromagnetic"}, "notes_on_the_results": {"notes": ["Every transition is moved up by 1.61 eV, which makes the least direct gap 2.27 eV, as in HSE06. The band gap in HSE06 is 2.13 eV, and without phonons nothing is absorbed between the two. The calculated cell, of 40 atoms, is nearly 8 copies of a smaller one, whose bands it folds together, so the least direct gap here may be an indirect gap of that smaller cell.", "The transition across r²SCAN's least direct gap is forbidden or nearly so: its Kane energy 2|p|²/m is under 0.01 eV. No transition at that point up to 3.0 eV higher has a mean Kane energy of 1 eV.", "Some polarisation reaches 1 per μm at 2.33 eV, and at 2.48 eV all of them do, a spread of 0.15 eV.", "Up to 9 eV, the mean ε₂, smoothed by 0.1 eV, has peaks of 1.7 at 2.5 eV, 3.2 at 3.6 eV and 5.1 at 6.6 eV.", "The mean index rises by 0.0034 from 656 to 486 nm, for an Abbe number of 415.8, which doesn't count, since the crystal absorbs at or near those wavelengths.", "Sunlight (AM1.5G) offers 11.9 mA/cm² above the band gap of 2.13 eV, of which a film 500 nm thick on a mirror, with no reflection at its front, absorbs 8.4 by direct transitions. With only the radiative loss of a perfect absorber with that gap, a film's efficiency would be 14.1%. That is as uncertain as the absorption near the edge.", "The shift exceeds the gap that it corrects, so the strength of the absorption near the edge is uncertain. Where that absorption is strong, the index is uncertain too, even at long wavelengths. In a magnet one shift for all transitions is crude, and those within an ion's own shell, which colour many such crystals, are missing. Its magnetic order, with its orbitals, has less symmetry than the given structure, and so adds to any difference between polarisations. Domains, or warmth, would average that part out. With Pu, spin–orbit coupling could lower the edge by anything from almost nothing to about 1.2 eV, and no value from this spectrum is corrected for that. If p, d or f levels of Pu form a band edge, spin–orbit coupling mixes them, which can brighten a weak or forbidden transition, though not one that parity forbids, and can shrink the spread between polarisations. r²SCAN misplaces the f levels of Pu, so the transitions from or to them are unreliable.", "The order of its spins splits polarisations that the given structure makes alike, so the spread of the onsets is unsure, and the birefringence may owe something to that order.", "The remaining notes are on the crystal's structure and ground state.", "The ground state's moments on plutonium are the spins alone, without the orbital moments that spin–orbit coupling brings. The real moments on plutonium, and their order, may be quite different, or they may vanish.", "In its magnetic order, a distortion strains the crystal by up to 0.3% and shifts atoms by up to 0.08 Å, which is averaged out in the structure that is given.", "The ground state's band edges weren't searched for again with spin–orbit coupling, so its gap with that may be too wide."]}, "run_times": {"this_property": ["HSE06 single point with band energies, 2 runs (40 atoms, 16 k-points, bands at 3 k-points, spin-polarised): 18 to 24 min each on 32 vCPUs (Intel Xeon).", "PBEsol+U single point, 2 runs (40 atoms, 4 k-points, spin-polarised): 77 to 89 s each on 4 vCPUs (Intel Xeon).", "PBEsol+U search for the lowest filling of the orbitals (40 atoms, 4 k-points, spin-polarised, light settings): 11 min on 4 vCPUs (Intel Xeon).", "r²SCAN single point with independent-particle optics, 2 runs (40 atoms, 128 k-points, spin-polarised): 14 min (1 k-point for the optics, 125 empty bands) and 4.3 h (203 empty bands, k·p interpolation between the k-points) on 16 vCPUs (Intel Xeon).", "Together these used 95 vCPU-hours."]}}